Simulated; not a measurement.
{"material": "SnS₂ on PbI₂", "family": "stacked monolayers of unlike semiconductors", "design": {"first": "PbI2", "second": "SnS2"}, "what": "The band offsets of one monolayer on another. The barrier for an electron is the second sheet's conduction edge less the first's, and for a hole the first's valence edge less the second's. Where a sheet's two faces are of different elements, the one named last faces the other sheet. A polar sheet's free structure may be given either way up. No sheet's stability was tested. Structures are Cartesian, in Å.", "method": "The programs are VASP 6.6.1 (our patched build r9) and our DFT code, both without spin polarisation. Each free sheet is relaxed in r²SCAN+rVV10 in VASP, within its structure type, after a rough relaxation in PBEsol. Its band edges against the vacuum are from HSE06 in VASP, plus a shift by spin–orbit coupling. Its r²SCAN edges, which are given for comparison, are also VASP's, without the coupling. For PbI₂, the spin–orbit shift is the difference between HSE06's bands with and without the coupling, in our DFT code. That sheet's bands are then interpolated onto a finer k-mesh, with the help of r²SCAN's bands with the coupling, also from our DFT code. For SnS₂, the spin–orbit shift is from r²SCAN in VASP. A slightly strained common cell gives the spacing, the binding and the dipole that joining makes, which is added to the offsets. The stack is relaxed in r²SCAN+rVV10 in VASP, with no dipole correction, and then in our DFT code, with a dipole correction, to forces of 0.03 eV/Å. Its binding and dipole are from single points in r²SCAN+rVV10 in our DFT code, with a dipole correction and without spin–orbit coupling. The common cell stands for a twisted or incommensurate stack, on which the spacing and binding depend. The sheets' mixing of states and screening of each other are left out, as are excitons, and an alloy is one ordered cell. The check against measurements used only VASP, with spin–orbit shifts from r²SCAN, so the steps in our DFT code are untested against measurement.", "check_against_measurements": {"summary": "No barrier for electrons was scored against a measurement in this family. Five between dichalcogenides of Mo, W or Pt were missed by 0.07 eV on average (Baranowski 2017, Li 2021, Catanzaro 2023, Zhao 2024, Zhang 2025). The one that was found for another sheet, from MoS₂ into BN, is converted from two measurements for holes that disagree (Xing 2020, Huberich 2026), and the calculation is 1.3 eV under their mean. The barrier for holes failed its check, mostly through doubtful measurements that it missed by up to 2.8 eV, as from WSe₂ into SnS₂ (Zribi 2019). It was 0.4 to 0.5 eV too small into BN from three dichalcogenides (Ulstrup 2019, Sushko 2020, Magorrian 2022), and 0.4 too large from MoSe₂ into PbI₂ (Xiao 2020). From WS₂ into GaS it is 0.97 eV, against 0.58 for stoichiometric GaS and 0.92 for a sulphur-poor film (Lu 2021). The least change below is a guess from those misses. No binding energy was checked.", "properties": {"barrier for electrons": {"bar": "unchecked", "least_change_taken_as_resolved": "0.6 eV"}}, "failed": {"barrier for holes": "an error in a change of 1.12 eV, against a bar of 0.35 and 1.07 for predicting no change, mostly through three doubtful measurements among nine"}}, "caution": "Some of these results are doubtful; see the notes after them.", "first": {"name": "PbI2", "formula": "PbI2", "structure_type": "octahedra, like CdI₂", "edges_against_the_facing_vacuum_eV": {"r2SCAN": {"valence": -6.648, "conduction": -3.652}, "HSE06": {"valence": -6.923, "conduction": -3.611}, "HSE06_with_spin_orbit_shift": {"valence": -6.747, "conduction": -4.297}}, "edges_in_this_cell's_zone": ["0.29 Å⁻¹ from Γ", "Γ"], "gap_eV": 2.45, "least_direct_gap_eV": 2.702, "vacuum_rise_from_far_to_facing_side_eV": 0.0, "before_relaxing": {"symbols": ["I", "Pb", "I"], "cell": [[4.4902, 0.0, 0.0], [-2.2451, 3.888627, 0.0], [0.0, 0.0, 17.543427]], "positions": [[0.0, 2.592418, 7.0], [0.0, 0.0, 8.771713], [2.2451, 1.296209, 10.543427]]}, "relaxed": {"symbols": ["I", "Pb", "I"], "cell": [[4.564774, 0.0, 0.0], [-2.282387, 3.95321, 0.0], [0.0, 0.0, 17.767776]], "positions": [[-0.0, 2.635473, 7.0], [-0.0, 0.0, 8.883888], [2.282387, 1.317737, 10.767776]]}}, "second": {"name": "SnS2", "formula": "SnS2", "structure_type": "octahedra, like CdI₂", "edges_against_the_facing_vacuum_eV": {"r2SCAN": {"valence": -7.094, "conduction": -5.125}, "HSE06": {"valence": -7.396, "conduction": -4.936}, "HSE06_with_spin_orbit_shift": {"valence": -7.391, "conduction": -4.934}}, "edges_in_this_cell's_zone": ["0.28 Å⁻¹ from Γ", "M"], "gap_eV": 2.457, "least_direct_gap_eV": 2.74, "vacuum_rise_from_far_to_facing_side_eV": 0.0, "before_relaxing": {"symbols": ["S", "Sn", "S"], "cell": [[3.4892, 0.0, 0.0], [-1.7446, 3.021736, 0.0], [0.0, 0.0, 16.753491]], "positions": [[-0.0, 2.014491, 7.0], [0.0, 0.0, 8.376745], [1.7446, 1.007245, 9.753491]]}, "relaxed": {"symbols": ["S", "Sn", "S"], "cell": [[3.656027, 0.0, 0.0], [-1.828014, 3.166213, 0.0], [0.0, 0.0, 16.933342]], "positions": [[-0.0, 2.110808, 7.0], [-0.0, 0.0, 8.466671], [1.828014, 1.055404, 9.933342]]}}, "alignment": "type II, with electrons in SnS₂ and holes in PbI₂, 1.87 eV apart", "barriers_from_first_into_second_eV": {"electron": -0.576, "hole": 0.583}, "stack": {"principal_strains": [[0.0039, 0.0039], [-0.0039, -0.0039]], "spacing_A": 3.503, "rigid_binding_meV_per_A2": 10.22, "rise_of_second_sheet_by_the_dipole_eV": 0.061, "before_relaxing": {"symbols": ["I", "Pb", "I", "I", "Pb", "I", "I", "Pb", "I", "I", "Pb", "I", "I", "Pb", "I", "I", "Pb", "I", "I", "Pb", "I", "I", "Pb", "I", "I", "Pb", "I", "I", "Pb", "I", "I", "Pb", "I", "I", "Pb", "I", "S", "Sn", "S", "S", "Sn", "S", "S", "Sn", "S", "S", "Sn", "S", "S", "Sn", "S", "S", "Sn", "S", "S", "Sn", "S", "S", "Sn", "S", "S", "Sn", "S", "S", "Sn", "S", "S", "Sn", "S", "S", "Sn", "S", "S", "Sn", "S", "S", "Sn", "S", "S", "Sn", "S", "S", "Sn", "S", "S", "Sn", "S", "S", "Sn", "S", "S", "Sn", "S"], "cell": [[15.874668, 0.0, 0.0], [-7.937332, 13.747865, 0.0], [0.0, 0.0, 24.238118]], "positions": [[-1.322888, 11.456554, 7.0], [-3.968666, 11.456554, 8.883888], [-2.645777, 9.165243, 10.767776], [-1.322889, 6.873932, 7.0], [-3.968666, 6.873932, 8.883888], [-2.645777, 4.582622, 10.767776], [2.645779, 9.165243, 7.0], [1e-06, 9.165243, 8.883888], [1.32289, 6.873932, 10.767776], [6.614446, 11.456554, 7.0], [3.968668, 11.456554, 8.883888], [5.291557, 9.165243, 10.767776], [2.645778, 4.582622, 7.0], [0.0, 4.582622, 8.883888], [1.32289, 2.291311, 10.767776], [6.614445, 6.873932, 7.0], [3.968668, 6.873932, 8.883888], [5.291557, 4.582622, 10.767776], [-5.291555, 9.165243, 7.0], [7.937335, 9.165243, 8.883888], [9.260224, 6.873932, 10.767776], [2.645778, 0.0, 7.0], [0.0, 0.0, 8.883888], [-6.614443, 11.456554, 10.767776], [6.614445, 2.291311, 7.0], [3.968667, 2.291311, 8.883888], [5.291556, 0.0, 10.767776], [10.583112, 4.582622, 7.0], [7.937334, 4.582622, 8.883888], [9.260223, 2.291311, 10.767776], [10.583111, 0.0, 7.0], [7.937334, 0.0, 8.883888], [1.322891, 11.456554, 10.767776], [-1.322889, 2.291311, 7.0], [11.906001, 2.291311, 8.883888], [13.22889, 0.0, 10.767776], [10.753861, 1.375953, 17.238118], [12.842633, 1.617144, 15.771447], [11.58937, 3.305479, 14.304776], [10.336107, 4.993813, 17.238118], [12.424879, 5.235003, 15.771447], [11.171616, 6.923338, 14.304776], [7.411826, 2.823097, 17.238118], [9.500597, 3.064287, 15.771447], [8.247335, 4.752622, 14.304776], [4.487545, 0.652382, 17.238118], [6.576316, 0.893572, 15.771447], [5.323053, 2.581907, 14.304776], [6.994072, 6.440956, 17.238118], [9.082843, 6.682146, 15.771447], [7.829581, 8.370481, 14.304776], [4.069791, 4.270241, 17.238118], [6.158562, 4.511431, 15.771447], [4.905299, 6.199766, 14.304776], [1.14551, 2.099525, 17.238118], [3.234281, 2.340715, 15.771447], [1.981018, 4.02905, 14.304776], [6.158564, 13.676674, 17.238118], [0.31, 0.17, 15.771447], [14.931405, 1.858335, 14.304776], [6.576318, 10.058815, 17.238118], [8.665089, 10.300006, 15.771447], [7.411827, 11.98834, 14.304776], [3.652037, 7.8881, 17.238118], [5.740808, 8.12929, 15.771447], [4.487545, 9.817625, 14.304776], [0.727756, 5.717384, 17.238118], [2.816527, 5.958575, 15.771447], [1.563264, 7.64691, 14.304776], [13.678142, 3.546669, 17.238118], [-0.107754, 3.787859, 15.771447], [-1.361017, 5.476194, 14.304776], [3.234283, 11.505959, 17.238118], [5.323054, 11.747149, 15.771447], [4.069791, 13.435484, 14.304776], [0.310002, 9.335243, 17.238118], [2.398773, 9.576434, 15.771447], [1.14551, 11.264769, 14.304776], [-2.61428, 7.164528, 17.238118], [-0.525508, 7.405718, 15.771447], [-1.778771, 9.094053, 14.304776], [-0.107752, 12.953103, 17.238118], [1.981019, 13.194293, 15.771447], [8.665089, 1.134763, 14.304776], [-3.032034, 10.782387, 17.238118], [-0.943262, 11.023577, 15.771447], [-2.196525, 12.711912, 14.304776], [9.918353, 8.611672, 17.238118], [-3.867543, 8.852862, 15.771447], [-5.120806, 10.541197, 14.304776], [-6.374069, 12.229531, 17.238118], [-4.285297, 12.470721, 15.771447], [2.398772, 0.411191, 14.304776]]}, "relaxed": {"symbols": ["I", "Pb", "I", "I", "Pb", "I", "I", "Pb", "I", "I", "Pb", "I", "I", "Pb", "I", "I", "Pb", "I", "I", "Pb", "I", "I", "Pb", "I", "I", "Pb", "I", "I", "Pb", "I", "I", "Pb", "I", "I", "Pb", "I", "S", "Sn", "S", "S", "Sn", "S", "S", "Sn", "S", "S", "Sn", "S", "S", "Sn", "S", "S", "Sn", "S", "S", "Sn", "S", "S", "Sn", "S", "S", "Sn", "S", "S", "Sn", "S", "S", "Sn", "S", "S", "Sn", "S", "S", "Sn", "S", "S", "Sn", "S", "S", "Sn", "S", "S", "Sn", "S", "S", "Sn", "S", "S", "Sn", "S", "S", "Sn", "S"], "cell": [[15.874668, 0.0, 0.0], [-7.937332, 13.747865, 0.0], [0.0, 0.0, 24.309963]], "positions": [[-1.357312, 11.180577, 7.110455], [-4.026522, 11.181747, 8.954134], [-2.729833, 8.871511, 10.816847], [-1.377491, 6.599538, 7.068767], [11.857457, 6.584853, 8.948096], [-2.668256, 4.296649, 10.816357], [2.589083, 8.891939, 7.094838], [-0.053494, 8.867126, 8.960634], [1.270511, 6.544546, 10.814593], [6.577058, 11.166769, 7.071696], [3.945909, 11.165921, 8.959299], [5.268936, 8.847548, 10.823226], [2.600225, 4.317694, 7.044507], [-0.04267, 4.29275, 8.919662], [1.275165, 2.020147, 10.810549], [6.568245, 6.597723, 7.072561], [3.923841, 6.58359, 8.943368], [5.247619, 4.310655, 10.817347], [10.548481, 8.88397, 7.078027], [7.897448, 8.880402, 8.950598], [9.22002, 6.600596, 10.83088], [2.625043, -0.278782, 7.057671], [-0.030209, -0.275846, 8.927867], [-6.676872, 11.184512, 10.820206], [6.585941, 2.009928, 7.08466], [3.918877, 2.027586, 8.929994], [5.214557, -0.242644, 10.805372], [10.538927, 4.288486, 7.071551], [7.900605, 4.313182, 8.951925], [9.253846, 2.047259, 10.811276], [10.540025, -0.298643, 7.101283], [7.898415, -0.269014, 8.968787], [1.2919, 11.15748, 10.80339], [14.510472, 1.996289, 7.042088], [11.886898, 2.012835, 8.941831], [13.233594, -0.279908, 10.811792], [10.802268, 1.597955, 17.306944], [12.863409, 1.795588, 15.771176], [11.591504, 3.462614, 14.290159], [10.359702, 5.197363, 17.20356], [12.450236, 5.41182, 15.728919], [11.222092, 7.115338, 14.25905], [7.430914, 3.045132, 17.275677], [9.520495, 3.239777, 15.794024], [8.270351, 4.895409, 14.263922], [4.472985, 0.84676, 17.28721], [6.598962, 1.06839, 15.884775], [5.372562, 2.711502, 14.316988], [7.031053, 6.623857, 17.182785], [9.10846, 6.859116, 15.693497], [7.847948, 8.558029, 14.232919], [4.095968, 4.449402, 17.209297], [6.181626, 4.688382, 15.735379], [4.921435, 6.384778, 14.261265], [1.161602, 2.279414, 17.190842], [3.259755, 2.51637, 15.74303], [2.01846, 4.213482, 14.256128], [6.207213, 13.868635, 17.23361], [0.335404, 0.347313, 15.720902], [-0.939594, 2.030648, 14.255501], [6.625127, 10.222273, 17.216397], [8.693681, 10.477768, 15.717076], [7.410838, 12.167326, 14.27026], [3.713408, 8.033897, 17.261478], [5.76598, 8.3121, 15.731813], [4.465648, 10.025004, 14.341007], [0.763247, 5.863113, 17.230385], [2.843395, 6.140685, 15.750618], [1.586792, 7.878418, 14.355377], [13.714173, 3.73547, 17.203434], [-0.081951, 3.966644, 15.711315], [-1.322832, 5.690136, 14.278985], [3.300924, 11.680493, 17.35436], [5.346823, 11.929292, 15.803018], [4.036841, 13.600992, 14.370919], [0.340425, 9.474348, 17.368858], [2.426065, 9.758933, 15.8937], [1.156477, 11.457377, 14.472726], [-2.606884, 7.316475, 17.24985], [-0.495568, 7.58505, 15.824914], [-1.712204, 9.312393, 14.392535], [-0.092305, 13.150003, 17.405629], [2.003739, 13.37396, 15.934384], [8.678188, 1.26376, 14.410506], [-3.052585, 10.94148, 17.32734], [-0.915325, 11.199784, 15.95228], [-2.128823, 12.865539, 14.425272], [9.920868, 8.776166, 17.196833], [-3.836273, 9.028373, 15.788576], [-5.053783, 10.724785, 14.301006], [-6.376483, 12.402009, 17.218228], [-4.256552, 12.644136, 15.816302], [2.452455, 0.56397, 14.284965]]}}, "notes_on_the_results": {"warnings": ["One barrier is too near zero for this method to settle the type of alignment."]}, "run_times": ["HSE06 bands of a free sheet in our DFT code, on 12×12 k-points (3 atoms): 80 s on 16 vCPUs (Intel Xeon).", "HSE06 bands of a free sheet with spin–orbit coupling in our DFT code, on 12×12 k-points (3 atoms): 552 s on 16 vCPUs (Intel Xeon).", "r²SCAN bands of a free sheet with spin–orbit coupling in our DFT code, on 24×24 k-points (3 atoms): 36 s on 16 vCPUs (Intel Xeon).", "relaxation in r²SCAN+rVV10, in our DFT code (93 atoms): 242 s on 16 vCPUs (Intel Xeon).", "single point in r²SCAN+rVV10, in our DFT code, 3 runs (36 to 93 atoms): 21 to 38 s each on 16 vCPUs (AMD EPYC)."]}